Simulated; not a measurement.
{"property": "core-level binding energies and their shifts (XPS)", "surface": "bare hexagonal La₂O₃(0001)", "species": "HCOOH (formic acid), after a reaction on the surface. It is split into CHO2 (bonded to the surface's La) and H (bonded to the surface's O). Within the adsorbate 1 O–H bond opened. Within the slab 1 La–O bond formed.", "structure_from": "r²SCAN+rVV10 in our DFT code relaxed it, after a search with a learned potential. That search was for the whole adsorbate and met this product on the way, so other products may lie lower, and the barrier to it wasn't calculated. In that functional it lies at -1.95 eV from the clean slab and the free adsorbate.", "series": ["Core levels of the products of the adsorption of HCOOH on bare oxides, changing the oxide"], "slab": "The slab was cut from the bulk crystal, with 2 layers of five planes, of which the lowest is held. Its back is bare and relaxed. Here its cell has 56 O, 36 La, C and 2 H in all, on 1.20 nm², which makes 0.83 of the added species per nm².", "definition": "A binding energy is the energy that takes one electron out of that atom's core shell, with the other electrons relaxed and the nuclei held, as in the main line of an X-ray photoelectron spectrum (XPS). It counts from the clean face's vacuum level, with the substrate's own lines held where they are on the clean face, as spectra are aligned in practice. A measured spectrum counts from the sample's Fermi level, and so lies several eV lower, so it's the distances between the lines here, the substrate's included, that compare with one. A shift is this line less the other, so that a positive one is a higher binding energy. Its initial-state part is the change in the depth of the shell's Kohn–Sham level without a hole, and its final-state part is the rest, which is negative where the hole is better screened. Satellites, multiplets and vibrations are left out.", "method": "Plane-wave PAW DFT in VASP 6.6.1, in r²SCAN, HSE06 and PBEsol, all on that one structure, with a cutoff of 450 eV, real-space projectors, Gaussian smearing of 0.05 eV, the Γ point, and the Coulomb kernel cut off across the vacuum. The PAW files are O, La, C and H. Each energy is the difference of two self-consistent total energies, with and without the hole (ΔSCF). The hole is spherical and has no spin, and the rest of the core is frozen. The runs have no spin. The electron leaves the slab. Our own classical correction turns the thin slab, with a hole in every cell, into a thick solid with one hole. It treats the hole as a charge in a layered dielectric (after Komsa and Pasquarello, Phys. Rev. Lett. 110, 095505, 2013), whose permittivity is the slab's own answer to a field in r²SCAN. With a hole the bands' fillings are held, with few or no empty bands, so VASP's warnings of too few bands and of their order are expected. The energy is minimised until a step gains under 3 meV, or for at most 16 steps (twice, if those still gain over 30), in PBEsol from the ground state's orbitals, and then in each other functional from the last one's. That aims at the state which grows out of the ground state, though where the hole pulls an empty level down, electrons can drift into it. Charges are Bader's, from critic2, and count the hole's own. They're only a rough guide to a shift, since a hole makes its atom's basin swell, and the border between two atoms of one element moves easily. So a species' gain of Bader electrons overstates what the hole draws from the slab, most of all where its atom is bonded to the surface. A bond here is a distance within about 0.4 Å of the sum of two covalent radii.", "scale": "The calculation gives only differences, so each functional is made to match one measured line of each element, which no shift depends on: O 1s at 539.9 eV in H2O gas (as given by Ozaki et al., 2016); C 1s at 290.84 eV in CH4 gas (as given by Wang and Chong, 2025).", "known_errors": "Our lab check was on OH, water and small molecules on oxides, half of them on TiO₂. r²SCAN missed 14 measured shifts between two lines of one element in one sample by 0.30 eV on average, or 11% of their mean size (HSE06 by 0.31 eV and PBEsol by 0.29 eV), and by 1.1 at most, and had the right sign in 14 of the 14 of 0.2 eV or more. It missed 4 distances between lines of unlike elements by 0.34 eV on average, or 0.16% (HSE06 by 0.26 eV and PBEsol by 0.53 eV), and by 0.5 at most. That met our own marks. It had no case like this one, with such a species on this sort of substrate, so these values' errors may be larger. On the molecules by which we chose the PAW files, r²SCAN's shifts differed on average from those of all-electron PySCF, whose whole core relaxes, by 0.03 eV for O (2%; 8 molecules; 0.05 eV in the final-state part alone) and 0.05 eV for C (1%; 10 molecules; 0.03 eV in the final-state part alone). In tests on a few insulators and semiconductors, a line moved by 0.03 eV on average and 0.16 at most with the holes twice as far apart, at the same coverage (21 holes, in PBEsol); by 0.03 eV on average and 0.10 at most with a thicker slab (9 holes, in PBEsol); by 0.01 eV on average and 0.08 at most with a finer k-mesh (15 holes, in PBEsol); by 0.03 eV on average and 0.13 at most with a cutoff of 600 eV and exact projectors (9 holes, in r²SCAN). Between our thin slabs of one compound, the distance of the substrate's own lines from each other varies by up to about 0.4 eV (0.7 in SrTiO₃). No shift of a surface species from a free molecule was checked against measurements, and such a one also has the error of the face's vacuum level. The lines are for this coverage, and include the field of the species in the other cells. In three PBEsol tests outside metals, a quarter of the coverage moved a line by 0.14 to 0.37 eV, or 14 to 27% of the species' change to the vacuum level. A line also depends on its structure: bonds 0.02 Å shorter moved one molecule's Hf 4f by 0.22 eV.", "not_calculated": "La's line, which charge transfer splits in two.", "substrate": {"about": "Its own lines are of a hole on one atom near the clean slab's middle, which is only 5 Å under its outermost atoms, moved by their initial-state shifts to the mean of that element's atoms there.", "doubt": "The energy of the hole in O was slow to settle, so such a line, and the shifts from it, are less sure.", "binding_energy_eV": {"O 1s": {"r²SCAN": 533.14, "HSE06": 533.09, "PBEsol": 533.43}}, "electronic_permittivity_in_the_slab's_middle_in_r²SCAN": 4.4, "change_of_the_vacuum_level_from_the_clean_face's_in_r²SCAN_eV": 0.02}, "lines": [{"line": "O 1s", "atom": "O1", "which_is": "O in CHO2, bonded to C, and to 2 La of the surface", "atoms_like_it_with_itself": 1, "bond_lengths_ang": {"C": [1.26], "surface La": [2.58, 2.98]}, "height_over_the_clean_face's_outermost_heavy_atom_ang": 1.4, "doubt": "Its energy was slow to settle, as La₂O₃'s is without a hole too, and so is a little less sure.", "binding_energy_eV": {"r²SCAN": 536.33, "HSE06": 536.29, "PBEsol": 536.37}, "shifts": [{"from": "the substrate's own line", "eV": {"r²SCAN": 3.19, "HSE06": 3.2, "PBEsol": 2.95}, "initial-state_part_in_r²SCAN_eV": 1.63, "final-state_part_in_r²SCAN_eV": 1.56}, {"from": "free HCOOH's O bonded to C", "eV": {"r²SCAN": -2.55, "HSE06": -2.58, "PBEsol": -2.59}, "initial-state_part_in_r²SCAN_eV": -0.55, "final-state_part_in_r²SCAN_eV": -2.0}], "in_r²SCAN": {"bader_charge_without_and_with_the_hole_e": [-1.29, -0.74], "species'_gain_of_bader_electrons_with_the_hole": 0.15, "correction_for_the_hole's_images_already_included_eV": 3.08}}, {"line": "C 1s", "atom": "C2", "which_is": "C in CHO2, bonded to H and 2 O", "atoms_like_it_with_itself": 1, "bond_lengths_ang": {"H": [1.11], "O": [1.25, 1.26]}, "height_over_the_clean_face's_outermost_heavy_atom_ang": 2.2, "doubt": "Its energy was slow to settle, as La₂O₃'s is without a hole too, and so is a little less sure.", "binding_energy_eV": {"r²SCAN": 293.03, "HSE06": 293.31, "PBEsol": 292.93}, "shifts": [{"from": "free HCOOH's C bonded to H and 2 O", "eV": {"r²SCAN": -2.69, "HSE06": -2.6, "PBEsol": -2.66}, "initial-state_part_in_r²SCAN_eV": -0.7, "final-state_part_in_r²SCAN_eV": -1.99}], "in_r²SCAN": {"bader_charge_without_and_with_the_hole_e": [1.68, 0.48], "species'_gain_of_bader_electrons_with_the_hole": 0.22, "correction_for_the_hole's_images_already_included_eV": 3.12}}, {"line": "O 1s", "atom": "O3", "which_is": "O in CHO2, bonded to C, and to La of the surface", "atoms_like_it_with_itself": 1, "bond_lengths_ang": {"C": [1.25], "surface La": [2.54]}, "hydrogen_bonds": ["accepted from O, 2.23 Å from the H"], "height_over_the_clean_face's_outermost_heavy_atom_ang": 1.9, "doubt": "Its energy was slow to settle, as La₂O₃'s is without a hole too, and so is a little less sure.", "binding_energy_eV": {"r²SCAN": 536.4, "HSE06": 536.39, "PBEsol": 536.45}, "shifts": [{"from": "the substrate's own line", "eV": {"r²SCAN": 3.26, "HSE06": 3.3, "PBEsol": 3.03}, "initial-state_part_in_r²SCAN_eV": 1.62, "final-state_part_in_r²SCAN_eV": 1.64}, {"from": "free HCOOH's O bonded to C", "eV": {"r²SCAN": -2.48, "HSE06": -2.48, "PBEsol": -2.51}, "initial-state_part_in_r²SCAN_eV": -0.55, "final-state_part_in_r²SCAN_eV": -1.93}], "in_r²SCAN": {"bader_charge_without_and_with_the_hole_e": [-1.27, -0.72], "species'_gain_of_bader_electrons_with_the_hole": 0.16, "correction_for_the_hole's_images_already_included_eV": 3.12}}, {"line": "O 1s", "atom": "O4", "which_is": "surface O bonded to H and 3 La", "atoms_like_it_with_itself": 1, "bond_lengths_ang": {"H": [0.97], "La": [2.54, 2.56, 2.61]}, "hydrogen_bonds": ["donated to O, 2.23 Å from the H"], "height_over_the_clean_face's_outermost_heavy_atom_ang": 0.4, "doubt": "Its energy was slow to settle, as La₂O₃'s is without a hole too, and so is a little less sure.", "binding_energy_eV": {"r²SCAN": 535.79, "HSE06": 535.8, "PBEsol": 535.82}, "shifts": [{"from": "the substrate's own line", "eV": {"r²SCAN": 2.65, "HSE06": 2.71, "PBEsol": 2.4}, "initial-state_part_in_r²SCAN_eV": 1.26, "final-state_part_in_r²SCAN_eV": 1.39}], "in_r²SCAN": {"bader_charge_without_and_with_the_hole_e": [-1.41, -0.86], "correction_for_the_hole's_images_already_included_eV": 2.86}}, {"line": "O 1s", "atom": "O5", "which_is": "surface O bonded to 4 La", "atoms_like_it_with_itself": 1, "bond_lengths_ang": {"La": [2.31, 2.36, 2.36, 2.67]}, "height_over_the_clean_face's_outermost_heavy_atom_ang": -0.8, "doubt": "Its energy was slow to settle, as La₂O₃'s is without a hole too, and so is a little less sure.", "binding_energy_eV": {"r²SCAN": 533.03, "HSE06": 532.99, "PBEsol": 533.32}, "shifts": [{"from": "the substrate's own line", "eV": {"r²SCAN": -0.11, "HSE06": -0.1, "PBEsol": -0.11}, "initial-state_part_in_r²SCAN_eV": -0.27, "final-state_part_in_r²SCAN_eV": 0.16}], "in_r²SCAN": {"bader_charge_without_and_with_the_hole_e": [-1.36, -0.84], "correction_for_the_hole's_images_already_included_eV": 2.72}}], "agreement_of_the_functionals": {"shifts_whose_sign_they_agree_on": 6, "shifts_whose_sign_they_disagree_on": 0, "other_shifts_within_0.1_eV_of_zero_in_one_or_more": 1, "their_mean_span": "0.14 eV, or 6% of the shifts' mean size"}, "clean_face's_top_atoms'_binding_energies_in_r²SCAN_eV": ["O bonded to 3 La, 0.0 Å deep: 533.11", "O bonded to 6 La, 2.1 Å deep: 532.89"], "structure": {"about": "In Å, with z along the outward normal. The atoms with lines are numbered, and the rest of the species and the slab's nearest atoms follow.", "cell_ang": [[11.786, 0.0, 0.0], [-5.893, 10.207, 0.0], [0.0, 0.0, 24.0]], "atoms": ["O1 0.00 0.00 0.00", "C2 0.90 0.38 0.80", "O3 1.86 1.12 0.50", "O4 3.62 2.84 -0.95", "O5 1.70 -0.69 -2.19", "H 0.82 0.03 1.85", "H 3.42 2.62 -0.03", "La 3.71 -1.81 -2.02", "La 1.52 1.65 -1.96", "La -0.41 -1.71 -1.89", "La 3.61 5.17 -1.96", "La 5.63 1.62 -1.96", "La 1.62 -0.61 -4.86", "O 1.64 -3.22 -3.52", "O -0.50 0.68 -3.45", "O 3.86 0.77 -3.45", "O -2.41 -0.63 -1.49", "O -0.35 2.86 -1.34", "O 1.74 3.87 -3.35", "O 5.45 3.93 -3.37", "La -2.27 1.67 -1.88"]}, "run_times": ["the ground state of a slab in VASP, in PBEsol and then r²SCAN and then HSE06, with its answer to a field (95 atoms): 5,000 s on 16 vCPUs (Intel Xeon).", "a core hole of a slab in VASP, in PBEsol and then r²SCAN and then HSE06, 5 runs (95 atoms): 1,619 to 4,108 s each on 16 vCPUs (AMD EPYC, Intel Xeon)."]}